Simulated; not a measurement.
{"material": "amorphous Lu₀.₇Zr₀.₃O₁.₆₅ on monolayer MoSe₂", "family": "amorphous insulators on monolayer channels", "design": {"channel": "MoSe2", "host": "Lu", "guest": "Zr", "share": 0.3, "nitrogen": 0}, "what": "one periodic stack of amorphous Lu₀.₇Zr₀.₃O₁.₆₅ and monolayer MoSe₂, with two interfaces", "formula": "Lu30Mo12Zr13H8O75Se24", "method": "A stack is periodic, with one perfect trigonal prismatic sheet of 12 formula units between the two faces of a film of the insulator. The film was melted and quenched alone by the learned potential PET-MAD, with every mass set to 25 u, and four hydrogens on each face, which extra anions balance (two H₂O in an oxide). Restraints kept it within 21 Å, the anions apart, and each hydrogen on an anion near its face. That potential, with D3's dispersion, laid the sheet on the film and set the stack's height. Then r²SCAN+rVV10 relaxed its atoms for up to about eight steps at Γ, and r²SCAN at one other k-point lined up the sheet and the film's middle by the potentials at their atoms. The insulator's edges are medians over 6 cells of the glass alone, which PET-MAD quenched and r²SCAN relaxed. They are from PBE0 with 1/ε∞ of exact exchange, in one snapshot of PET-MAD's zero-point and 300 K vibrations. The sheet is cut from the 2H crystal, as r²SCAN+rVV10 relaxes that. Its edges are the free sheet's in HSE06, each moved as spin–orbit coupling moves r²SCAN's. The code is our DFT code, but for the crystal, the spin–orbit shifts and the glass's ε∞, which are VASP's.", "check_against_measurements": {"summary": "This method failed its check, against 20 barriers for holes by photoemission on MoS₂ and WS₂ of one or more layers. A change of insulator was 1.31 eV off (root mean square), where 0.5 was allowed and predicting no change gives 1.28. The values were 1.0 eV off, and the worst, one each of TiO₂ and ZnO, 2.5 eV. Three changes of channel on silica were 0.95 eV off, against 0.57. Six conduction edges by internal photoemission were from 0.4 eV too low to 1.4 eV too high. These figures are from before hydrogen was tethered to the anions in the melt. The channel's gap, which the barrier for electrons subtracts, is unchecked, as are the density, the permittivity and the bonds.", "properties": {}}, "caveats": ["The barriers rest on the dipoles of the film's faces, which the potential and the assumed amount of hydrogen set, and the standard errors leave that out. The potential feels no long-range field, and nothing keeps a film unpolarised. So a stack's barriers are for the film's middle, between faces whose own can differ by 2 eV. An insulator that is grown on a sheet may meet it quite differently, and its screening of the sheet's gap isn't included.", "A stack has a gap if r²SCAN gives it over 0.3 eV at its one k-point. The others are averaged in, and the mean is unsound if they are the majority.", "By our own rule, a cell is partly crystallised if its cations' strongest Bragg peak is over half a perfect crystal's. Glassy ones have 0.15 to 0.4 of it, and some lie between.", "The hybrid's gaps of these glasses can miss those of real films by about 2 eV either way. Silica's is 9.9 eV against a measured 8.9 (Afanas'ev and Stesmans, 2000).", "The quick quench leaves defects in some films, such as molecules of water, or silicon with under four anions."], "this_stack": {"electron_barrier_ev": 2.957, "hole_barrier_ev": 1.067, "r2scan_gap_at_one_k_point_ev": 1.52}, "mean_of_all_stacks": {"electron_barrier_ev": 2.535, "hole_barrier_ev": 1.491, "percent_with_a_gap": 100.0}, "partly_crystallised": false, "strongest_bragg_peak_of_the_cations": 0.341, "closest_pair_across_without_hydrogen": {"atoms": "Se–O", "angstrom": 2.96}, "hydrogens_on_no_anion": 0, "quench_ps": 15.0, "structure_from_learned_potential": {"lattice_angstrom": [[11.46, 0.0, 0.0], [-5.73, 9.924, 0.0], [0.0, 0.0, 24.651]], "sites_fractional": [["Mo", 0.152, 0.6513, 0.0704], ["Se", 0.8201, 0.3195, 0.0025], ["Se", 0.8201, 0.3182, 0.1363], ["Mo", 0.3195, 0.9851, 0.07], ["Se", 0.986, 0.6525, 0.0036], ["Se", 0.9855, 0.6516, 0.1376], ["Mo", 0.154, 0.1518, 0.0699], ["Se", 0.8202, 0.8186, 0.0031], ["Se", 0.8193, 0.819, 0.1379], ["Mo", 0.3176, 0.4836, 0.0699], ["Se", 0.9861, 0.1504, 0.0027], ["Se", 0.9874, 0.1513, 0.1361], ["Mo", 0.482, 0.8154, 0.0691], ["Se", 0.1522, 0.4852, 0.0025], ["Se", 0.1517, 0.4844, 0.1373], ["Mo", 0.487, 0.3201, 0.0693], ["Se", 0.1524, 0.9842, 0.0031], ["Se", 0.154, 0.9854, 0.1378], ["Mo", 0.6542, 0.6519, 0.0703], ["Se", 0.3189, 0.3182, 0.0024], ["Se", 0.3198, 0.3189, 0.1363], ["Mo", 0.82, 0.9841, 0.0701], ["Se", 0.4857, 0.6491, 0.0036], ["Se", 0.4848, 0.6502, 0.1362], ["Mo", 0.6519, 0.1528, 0.069], ["Se", 0.3173, 0.8173, 0.0024], ["Se", 0.3182, 0.8181, 0.1368], ["Mo", 0.8195, 0.4862, 0.0703], ["Se", 0.4855, 0.1518, 0.002], ["Se", 0.4868, 0.1538, 0.136], ["Mo", 0.9858, 0.8185, 0.0709], ["Se", 0.6545, 0.4866, 0.0026], ["Se", 0.6526, 0.4853, 0.1373], ["Mo", 0.9871, 0.3181, 0.0696], ["Se", 0.6523, 0.984, 0.0027], ["Se", 0.6477, 0.9824, 0.1341], ["O", 0.4389, 0.8594, 0.4273], ["O", 0.6099, 0.4162, 0.3443], ["Lu", 0.004, 0.446, 0.4902], ["O", 0.4653, 0.5529, 0.5985], ["O", 0.2705, 0.6535, 0.6223], ["Lu", 0.5427, 0.9461, 0.5111], ["O", 0.9222, 0.1969, 0.7141], ["Lu", 0.5202, 0.7687, 0.6177], ["Lu", 0.2202, 0.9321, 0.2872], ["O", 0.805, 0.451, 0.492], ["O", 0.3119, 0.2358, 0.7033], ["Lu", 0.4456, 0.7904, 0.3412], ["Zr", 0.5521, 0.5587, 0.5228], ["O", 0.3773, 0.2727, 0.265], ["Zr", 0.2184, 0.7745, 0.5717], ["O", 0.0621, 0.9993, 0.3145], ["Lu", 0.2046, 0.1996, 0.3194], ["O", 0.0723, 0.083, 0.6625], ["O", 0.3391, 0.865, 0.8614], ["O", 0.5498, 0.3838, 0.553], ["O", 0.2503, 0.7405, 0.7511], ["O", 0.42, 0.8973, 0.5951], ["O", 0.5965, 0.1629, 0.5455], ["Zr", 0.7374, 0.3694, 0.5661], ["O", 0.9346, 0.4204, 0.572], ["O", 0.0107, 0.4685, 0.3103], ["Zr", 0.5974, 0.0187, 0.2514], ["Zr", 0.0781, 0.74, 0.722], ["Lu", 0.3995, 0.157, 0.5403], ["O", 0.489, 0.7983, 0.2533], ["O", 0.8857, 0.6103, 0.3954], ["O", 0.4268, 0.1669, 0.6294], ["O", 0.6808, 0.9471, 0.5748], ["O", 0.1283, 0.8578, 0.4131], ["O", 0.7789, 0.8653, 0.7562], ["Lu", 0.9627, 0.3446, 0.6464], ["O", 0.0429, 0.0891, 0.4993], ["O", 0.3992, 0.1017, 0.8116], ["O", 0.1975, 0.0297, 0.5748], ["O", 0.0074, 0.5351, 0.6993], ["O", 0.6541, 0.9905, 0.6796], ["O", 0.019, 0.7473, 0.5375], ["Lu", 0.8162, 0.9291, 0.5106], ["O", 0.6118, 0.9792, 0.3276], ["O", 0.2771, 0.8158, 0.3362], ["Lu", 0.0523, 0.3621, 0.3701], ["O", 0.198, 0.624, 0.5216], ["O", 0.9227, 0.1698, 0.6003], ["Zr", 0.6466, 0.8421, 0.8264], ["O", 0.0247, 0.7599, 0.3037], ["O", 0.8039, 0.0714, 0.2337], ["O", 0.5904, 0.9701, 0.7972], ["Lu", 0.4409, 0.3713, 0.6353], ["O", 0.8221, 0.9053, 0.8612], ["Lu", 0.723, 0.3935, 0.4097], ["O", 0.931, 0.9366, 0.5838], ["O", 0.7048, 0.3192, 0.7596], ["O", 0.8773, 0.3236, 0.4206], ["Lu", 0.7335, 0.1141, 0.3918], ["O", 0.8727, 0.6899, 0.6955], ["Lu", 0.3442, 0.9857, 0.4124], ["Lu", 0.6484, 0.6658, 0.7163], ["O", 0.721, 0.0106, 0.4628], ["Lu", 0.2622, 0.5827, 0.7075], ["O", 0.2828, 0.2875, 0.5696], ["O", 0.6381, 0.54, 0.4494], ["O", 0.5686, 0.6418, 0.8027], ["O", 0.1203, 0.3089, 0.2734], ["Zr", 0.3861, 0.9462, 0.7757], ["Zr", 0.2289, 0.0453, 0.6581], ["Zr", 0.9461, 0.9185, 0.8005], ["O", 0.3133, 0.9272, 0.5081], ["O", 0.1418, 0.5481, 0.4178], ["O", 0.7547, 0.7629, 0.3436], ["O", 0.7237, 0.7723, 0.6428], ["O", 0.5854, 0.4516, 0.7027], ["O", 0.4357, 0.622, 0.3787], ["O", 0.8959, 0.1842, 0.3357], ["Zr", 0.9444, 0.8321, 0.3599], ["O", 0.2276, 0.4204, 0.759], ["O", 0.5825, 0.178, 0.3933], ["O", 0.1679, 0.3805, 0.6493], ["O", 0.9078, 0.8556, 0.4467], ["Lu", 0.8562, 0.6601, 0.4765], ["Lu", 0.7869, 0.4684, 0.696], ["O", 0.2336, 0.9471, 0.7243], ["Zr", 0.8831, 0.7435, 0.6111], ["Lu", 0.7163, 0.1391, 0.744], ["O", 0.5048, 0.7829, 0.8856], ["O", 0.1022, 0.3383, 0.5181], ["O", 0.7413, 0.288, 0.6466], ["Lu", 0.828, 0.9948, 0.6508], ["O", 0.4731, 0.6755, 0.6986], ["O", 0.0094, 0.7886, 0.7893], ["O", 0.6922, 0.2209, 0.2686], ["Lu", 0.225, 0.2747, 0.4692], ["Lu", 0.1133, 0.9422, 0.4907], ["O", 0.1887, 0.2921, 0.3891], ["O", 0.3676, 0.4827, 0.4874], ["O", 0.5074, 0.0861, 0.718], ["Lu", 0.0725, 0.6478, 0.3576], ["Lu", 0.5674, 0.0812, 0.6317], ["O", 0.3222, 0.0942, 0.3432], ["Lu", 0.257, 0.4891, 0.5707], ["Lu", 0.3441, 0.6481, 0.4533], ["Lu", 0.598, 0.5838, 0.3701], ["O", 0.3023, 0.1351, 0.4636], ["Lu", 0.5199, 0.2233, 0.308], ["Lu", 0.9038, 0.2835, 0.2644], ["O", 0.7785, 0.5365, 0.6094], ["O", 0.4958, 0.7304, 0.5208], ["O", 0.0761, 0.1036, 0.785], ["Lu", 0.4936, 0.2517, 0.7524], ["Zr", 0.1318, 0.2448, 0.7268], ["O", 0.747, 0.7105, 0.5365], ["O", 0.1036, 0.8098, 0.6395], ["O", 0.4271, 0.0259, 0.2546], ["Zr", 0.0793, 0.1526, 0.5779], ["H", 0.838, 0.0235, 0.2545], ["H", 0.1864, 0.3867, 0.2539], ["H", 0.388, 0.3115, 0.2295], ["H", 0.4495, 0.7387, 0.2229], ["H", 0.3602, 0.9432, 0.8831], ["H", 0.4872, 0.7235, 0.9161], ["H", 0.396, 0.827, 0.8753], ["H", 0.4725, 0.5821, 0.8056]]}, "structure_after_r2scan": {"lattice_angstrom": [[11.46, 0.0, 0.0], [-5.73, 9.924, 0.0], [0.0, 0.0, 24.651]], "sites_fractional": [["Mo", 0.1382, 0.6215, 0.0644], ["Se", 0.8067, 0.2891, 0.9967], ["Se", 0.8075, 0.2891, 0.1313], ["Mo", 0.3065, 0.9554, 0.064], ["Se", 0.9722, 0.6224, 0.9969], ["Se", 0.9723, 0.6219, 0.1322], ["Mo", 0.1398, 0.1216, 0.0634], ["Se", 0.8062, 0.7888, 0.997], ["Se", 0.8061, 0.7892, 0.1324], ["Mo", 0.3048, 0.4541, 0.064], ["Se", 0.972, 0.1205, 0.9961], ["Se", 0.975, 0.1213, 0.131], ["Mo", 0.4704, 0.7873, 0.0637], ["Se", 0.1387, 0.4551, 0.9966], ["Se", 0.1385, 0.4545, 0.1318], ["Mo", 0.4729, 0.2895, 0.0633], ["Se", 0.1388, 0.9538, 0.9966], ["Se", 0.1407, 0.956, 0.1319], ["Mo", 0.6403, 0.6224, 0.0647], ["Se", 0.3056, 0.2887, 0.9959], ["Se", 0.3058, 0.2882, 0.1309], ["Mo", 0.8061, 0.9553, 0.0644], ["Se", 0.4726, 0.6203, 0.9975], ["Se", 0.4715, 0.6208, 0.1314], ["Mo", 0.6391, 0.1227, 0.0637], ["Se", 0.3045, 0.7874, 0.9967], ["Se", 0.3048, 0.7884, 0.1317], ["Mo", 0.8064, 0.4558, 0.0643], ["Se", 0.4727, 0.1221, 0.996], ["Se", 0.4728, 0.124, 0.1307], ["Mo", 0.9723, 0.7885, 0.0648], ["Se", 0.6408, 0.4568, 0.9966], ["Se", 0.6389, 0.4546, 0.1318], ["Mo", 0.9731, 0.2873, 0.0639], ["Se", 0.639, 0.9551, 0.9967], ["Se", 0.6355, 0.9536, 0.1303], ["O", 0.4474, 0.8702, 0.4278], ["O", 0.6171, 0.426, 0.3457], ["Lu", 0.0097, 0.4529, 0.4929], ["O", 0.4677, 0.562, 0.6005], ["O", 0.2708, 0.6621, 0.6248], ["Lu", 0.5482, 0.9558, 0.5134], ["O", 0.926, 0.2055, 0.7164], ["Lu", 0.5261, 0.7781, 0.62], ["Lu", 0.2239, 0.9375, 0.2899], ["O", 0.8094, 0.4575, 0.4943], ["O", 0.315, 0.2453, 0.7059], ["Lu", 0.4523, 0.8004, 0.3425], ["Zr", 0.5553, 0.568, 0.5249], ["O", 0.3842, 0.2865, 0.2659], ["Zr", 0.2227, 0.7825, 0.5737], ["O", 0.0656, 0.0057, 0.316], ["Lu", 0.2079, 0.2056, 0.32], ["O", 0.0765, 0.0928, 0.6647], ["O", 0.3419, 0.877, 0.8641], ["O", 0.5555, 0.3944, 0.5566], ["O", 0.2547, 0.7506, 0.7536], ["O", 0.425, 0.9051, 0.5967], ["O", 0.6006, 0.1718, 0.5481], ["Zr", 0.7418, 0.3778, 0.5689], ["O", 0.9396, 0.4286, 0.5744], ["O", 0.017, 0.4769, 0.3111], ["Zr", 0.5981, 0.027, 0.2507], ["Zr", 0.0811, 0.7496, 0.7246], ["Lu", 0.4038, 0.1674, 0.5431], ["O", 0.4922, 0.8057, 0.2526], ["O", 0.8921, 0.6184, 0.3979], ["O", 0.4296, 0.1752, 0.6328], ["O", 0.6866, 0.957, 0.5769], ["O", 0.1359, 0.8719, 0.4121], ["O", 0.7825, 0.8739, 0.7604], ["Lu", 0.967, 0.3542, 0.6493], ["O", 0.0477, 0.0959, 0.5005], ["O", 0.4044, 0.1121, 0.814], ["O", 0.2014, 0.0373, 0.5767], ["O", 0.0115, 0.5445, 0.7021], ["O", 0.6576, 0.9986, 0.6823], ["O", 0.0254, 0.7557, 0.5392], ["Lu", 0.8201, 0.9356, 0.5124], ["O", 0.6168, 0.9909, 0.3262], ["O", 0.2825, 0.8216, 0.3371], ["Lu", 0.0547, 0.3688, 0.3719], ["O", 0.2043, 0.6331, 0.523], ["O", 0.9301, 0.1808, 0.6028], ["Zr", 0.6503, 0.8518, 0.828], ["O", 0.0281, 0.7654, 0.305], ["O", 0.8041, 0.085, 0.2269], ["O", 0.5954, 0.9821, 0.8009], ["Lu", 0.4436, 0.3804, 0.6381], ["O", 0.8235, 0.9144, 0.8651], ["Lu", 0.7296, 0.4026, 0.4119], ["O", 0.9356, 0.9453, 0.5856], ["O", 0.7079, 0.3278, 0.7618], ["O", 0.8803, 0.3296, 0.4223], ["Lu", 0.7356, 0.1207, 0.3933], ["O", 0.8759, 0.6994, 0.6987], ["Lu", 0.3526, 0.9982, 0.4146], ["Lu", 0.6535, 0.675, 0.7192], ["O", 0.7258, 0.019, 0.4646], ["Lu", 0.2653, 0.5913, 0.7101], ["O", 0.2867, 0.2951, 0.5723], ["O", 0.6424, 0.5467, 0.4521], ["O", 0.5746, 0.65, 0.8059], ["O", 0.1205, 0.3103, 0.2712], ["Zr", 0.3884, 0.9551, 0.7776], ["Zr", 0.2306, 0.0527, 0.6601], ["Zr", 0.95, 0.9272, 0.8048], ["O", 0.3196, 0.9368, 0.5091], ["O", 0.1463, 0.5543, 0.4194], ["O", 0.7602, 0.7703, 0.3462], ["O", 0.7278, 0.7816, 0.6454], ["O", 0.5898, 0.4619, 0.705], ["O", 0.4406, 0.6312, 0.38], ["O", 0.8955, 0.1927, 0.3353], ["Zr", 0.9503, 0.8391, 0.3623], ["O", 0.2289, 0.4287, 0.7624], ["O", 0.5873, 0.1868, 0.3927], ["O", 0.1737, 0.3925, 0.6529], ["O", 0.9121, 0.8611, 0.4489], ["Lu", 0.8598, 0.6667, 0.4798], ["Lu", 0.791, 0.4777, 0.6986], ["O", 0.2352, 0.9567, 0.7276], ["Zr", 0.8874, 0.7528, 0.6138], ["Lu", 0.7213, 0.1486, 0.7464], ["O", 0.4979, 0.7816, 0.8848], ["O", 0.107, 0.3455, 0.5203], ["O", 0.7451, 0.2961, 0.6494], ["Lu", 0.8327, 0.0053, 0.6526], ["O", 0.4768, 0.6834, 0.701], ["O", 0.0124, 0.7973, 0.7926], ["O", 0.693, 0.2306, 0.2659], ["Lu", 0.2279, 0.2826, 0.4702], ["Lu", 0.1184, 0.9498, 0.4921], ["O", 0.1904, 0.2972, 0.3894], ["O", 0.3714, 0.4898, 0.4887], ["O", 0.5103, 0.0939, 0.7204], ["Lu", 0.0784, 0.6555, 0.3597], ["Lu", 0.5699, 0.0888, 0.6343], ["O", 0.3289, 0.1047, 0.3435], ["Lu", 0.2596, 0.497, 0.574], ["Lu", 0.3504, 0.657, 0.4552], ["Lu", 0.6026, 0.592, 0.3728], ["O", 0.3087, 0.1458, 0.4654], ["Lu", 0.5262, 0.235, 0.3091], ["Lu", 0.9059, 0.2925, 0.2653], ["O", 0.7879, 0.5465, 0.612], ["O", 0.5048, 0.7399, 0.5218], ["O", 0.0774, 0.1118, 0.7873], ["Lu", 0.4966, 0.2604, 0.7541], ["Zr", 0.1358, 0.2539, 0.7291], ["O", 0.7513, 0.7174, 0.5395], ["O", 0.1071, 0.8201, 0.6421], ["O", 0.4269, 0.0312, 0.2521], ["Zr", 0.0835, 0.1601, 0.5793], ["H", 0.8381, 0.0309, 0.2431], ["H", 0.1879, 0.3886, 0.2522], ["H", 0.4056, 0.3475, 0.2361], ["H", 0.4313, 0.7467, 0.2254], ["H", 0.3723, 0.9609, 0.8833], ["H", 0.4615, 0.6981, 0.9044], ["H", 0.3968, 0.8355, 0.8769], ["H", 0.4788, 0.5877, 0.8086]]}, "definitions": "The barrier for holes is the channel's valence edge less the insulator's, and that for electrons is the insulator's conduction edge less the channel's. By our own rule, the glass's valence edge passes over one filled level for every 20 anions, which in oxides usually puts it 0.2 to 0.7 eV under the highest, and with nitrogen can put it further. Its conduction edge passes over up to as many empty levels that are spread over fewer than ten atoms.", "run_times": ["r²SCAN and HSE06 on the channel in our DFT code, 2 runs (3 to 12 atoms): 10 to 58 s each on 16 vCPUs (AMD EPYC).", "melt, quench and vibrations of the glass with PET-MAD, 6 runs (98 atoms): 1,719 to 1,880 s each on 4 vCPUs (AMD EPYC).", "r²SCAN relaxation of the glass in our DFT code, 6 runs (98 atoms): 248 to 1,108 s each on 16 vCPUs (AMD EPYC, Intel Xeon).", "levels of the glass in our DFT code, once with HSE06 and twice with dielectric-dependent PBE0, 6 runs (98 atoms): 368 to 1,515 s each on 16 vCPUs (AMD EPYC, Intel Xeon).", "melt and quench of the film with PET-MAD, 16 runs (126 atoms): 690 to 2,438 s each on 4 vCPUs (AMD EPYC, Intel Xeon).", "relaxation of the sheet on the film with PET-MAD and D3, 16 runs (162 atoms): 338 to 727 s each on 4 vCPUs (AMD EPYC).", "r²SCAN+rVV10 relaxation of the stack in our DFT code, 16 runs (162 atoms): 112 to 568 s each on 16 vCPUs (AMD EPYC, Intel Xeon)."]}